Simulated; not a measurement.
{"formula": "LiVO2(IO3)2", "space_group": "P2_1/c", "property": "spin–orbit splittings at the band edges", "method": {"name": "r²SCAN with spin–orbit coupling", "program": "dft", "known_error": "In our tests on 11 semiconductors with no atom heavier than tellurium, r²SCAN's split-off energies were typically 5% under the measured ones (in Carrier and Wei, arXiv:cond-mat/0403409), while its gaps are usually too narrow, and its spin splittings have had only one test against measurement (Sakano et al., arXiv:1205.3005)."}, "notes": ["The bands, and so the gap, were made self-consistent with spin–orbit coupling, with no atom moved.", "The crystal has an inversion, which with time reversal keeps every level twofold, so no band's spins are split.", "Coordinates of k are in the reciprocal axes of the conventional cell.", "The remaining notes are on the crystal's structure and ground state.", "In a chromate or an alkali metal's vanadate, the gap in r²SCAN can be too wide, as four were by 15 to 23% in our tests."], "values": {"r²SCAN_gap_without_the_coupling_eV": 3.05, "r²SCAN_gap_with_the_coupling_eV": 3.04, "valence_top_at": "near k = (0.5, 0.04, 0)", "conduction_bottom_at": "Γ", "valence_spin_splitting_meV": 0, "valence_spin_splitting_coefficient_α_eV_Å": 0, "conduction_spin_splitting_meV": 0, "conduction_spin_splitting_coefficient_α_eV_Å": 0}, "structure": {"cell": {"a": 10.007, "b": 5.183, "c": 13.721, "beta": 118.45}, "sites": [["Li", "4e", 0.2388, 0.2345, 0.4349], ["V", "4e", 0.2684, 0.7224, 0.0498], ["I", "4e", 0.0735, 0.1852, 0.1681], ["I", "4e", 0.4174, 0.7033, 0.329], ["O", "4e", 0.0793, 0.0687, 0.2932], ["O", "4e", 0.1167, 0.5545, 0.4341], ["O", "4e", 0.1533, 0.0172, 0.529], ["O", "4e", 0.1877, 0.5744, 0.6567], ["O", "4e", 0.3079, 0.0769, 0.8249], ["O", "4e", 0.3613, 0.6208, 0.9855], ["O", "4e", 0.3921, 0.0941, 0.0779], ["O", "4e", 0.4258, 0.6329, 0.1983]], "relaxed_in": "r²SCAN", "starting_structure": "a measured one from the Crystallography Open Database"}, "ground_state": {"method": "r²SCAN", "program": "dft", "energy_above_hull_meV_per_atom": 0, "magnetic_order": "none"}, "notes_on_the_results": {"notes": ["Without the coupling, neither edge is a threefold level that lies clear of the other bands, so no split-off energy is given."]}, "run_times": {"this_property": ["r²SCAN+SOC single point with band energies (48 atoms, 18 k-points, with a search for the band edges over many further k-points): 69 s on 16 vCPUs (Intel Xeon)."]}}